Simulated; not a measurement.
{"material": "amorphous Zr₀.₆Y₀.₄O₁.₈ on 4H-SiC", "family": "amorphous insulators on GaN and silicon carbide", "design": {"channel": "4H-SiC", "host": "Zr", "guest": "Y", "share": 0.4, "nitrogen": 0}, "what": "one cell of amorphous Zr₀.₆Y₀.₄O₁.₈", "formula": "Y14Zr21O63", "method": "Quenched from the melt with the learned potential PET-MAD, which also gave the vibrations, and relaxed with its cell in r²SCAN (our DFT code). The gap with vibrations is from one snapshot, so its difference from the gap at rest is noisy. A gap is at Γ. It passes over one filled level for every 20 anions, and up to as many empty ones that are spread over fewer than ten atoms. The optical permittivity is from r²SCAN in VASP.", "check_against_measurements": {"summary": "Barriers for holes were compared with 18 photoemission values from three groups, mostly of simple oxides on GaN. A change of insulator within one group's values was 0.63 eV off, against 1.03 eV for predicting no change, but among the metal oxides alone it was hardly better than predicting no change. Barriers for electrons failed the same check (1.6 eV off, no better than no change), and oxynitrides, the interface's own dipole and the other properties are unchecked.", "properties": {"barrier for holes": {"bar": "missed, with an error in a change of 0.63 eV, where 0.5 was allowed and predicting no change gives 1.03", "least_change_taken_as_resolved": "0.65 eV"}}, "failed": {"barrier for electrons": "an error in a change of 1.63 eV, against a bar of 0.50 and 1.60 for predicting no change"}}, "known_limit": "Against 12 measured cases on GaN and SiC, ten of this method's conduction edges were within about 0.8 eV, as often high as low. MgO's was about 3 eV too low, and that of an oxide of Al and Ti 1.5 eV too high. So a change in the barrier for electrons between insulators was no better than predicting none.", "caveats": ["By our own rule, a cell is partly crystallised if its cations' strongest Bragg peak is over half a perfect crystal's. Glassy ones have 0.15 to 0.4 of it, and some lie between.", "The hybrid's gaps of these glasses can miss those of real films by about 2 eV either way. Silica's is 9.9 eV against a measured 8.9 (Afanas'ev and Stesmans, 2000), and MgO's barriers on GaN are 2.3 eV for holes and 0.1 for electrons, against a measured 1.2 and 2.8 (Supardan and colleagues, 2019)."], "quench_ps": 13.8, "partly_crystallised": false, "density_g_cm3": 5.189, "optical_permittivity_zz": 4.188, "gap_ev": {"r2scan": 4.233, "hse06": 5.307, "dielectric_dependent_pbe0": 5.967, "dielectric_dependent_pbe0_with_vibrations": 5.675}, "cations": {"Y": {"anions_around": 6.643, "median_bond_angstrom": 2.296}, "Zr": {"anions_around": 6.286, "median_bond_angstrom": 2.116}}, "largest_force_left_ev_angstrom": 0.036, "structure_from_learned_potential": {"lattice_angstrom": [[11.028, 0.0, 0.0], [0.0, 11.028, 0.0], [0.0, 0.0, 11.028]], "sites_fractional": [["Y", 0.9122, 0.5427, 0.0745], ["Y", 0.1778, 0.1589, 0.922], ["Y", 0.9499, 0.8528, 0.8774], ["Zr", 0.9739, 0.1463, 0.1349], ["Zr", 0.3544, 0.6435, 0.2318], ["O", 0.1349, 0.6931, 0.1292], ["O", 0.3219, 0.0386, 0.8228], ["Y", 0.8598, 0.8839, 0.224], ["O", 0.0298, 0.1685, 0.4985], ["O", 0.0146, 0.8429, 0.3725], ["O", 0.5843, 0.2758, 0.1953], ["O", 0.7049, 0.7731, 0.6046], ["O", 0.07, 0.2489, 0.2672], ["Y", 0.5151, 0.4608, 0.4592], ["O", 0.2817, 0.2799, 0.0565], ["O", 0.9062, 0.5129, 0.7243], ["O", 0.2374, 0.5398, 0.3131], ["O", 0.5487, 0.4868, 0.959], ["Zr", 0.3789, 0.4078, 0.9515], ["O", 0.7933, 0.2706, 0.4439], ["Zr", 0.9779, 0.3794, 0.8305], ["O", 0.163, 0.848, 0.9369], ["Y", 0.2173, 0.8903, 0.1221], ["O", 0.8439, 0.6873, 0.1993], ["Zr", 0.047, 0.6197, 0.6504], ["O", 0.6839, 0.6043, 0.4096], ["Zr", 0.2037, 0.9113, 0.7561], ["Zr", 0.4239, 0.1921, 0.1733], ["O", 0.7308, 0.4734, 0.1478], ["O", 0.6762, 0.1996, 0.879], ["O", 0.7429, 0.8692, 0.3793], ["O", 0.0921, 0.4695, 0.985], ["O", 0.5064, 0.7464, 0.7865], ["O", 0.4717, 0.6566, 0.5067], ["O", 0.9814, 0.6706, 0.9328], ["Zr", 0.6778, 0.3381, 0.0249], ["Zr", 0.452, 0.0901, 0.4848], ["O", 0.13, 0.0624, 0.0987], ["O", 0.3837, 0.7688, 0.065], ["O", 0.1743, 0.7198, 0.7597], ["Zr", 0.5918, 0.7842, 0.4535], ["O", 0.9979, 0.4764, 0.2443], ["O", 0.9472, 0.5623, 0.4893], ["O", 0.0063, 0.2416, 0.9762], ["Zr", 0.1645, 0.6431, 0.9517], ["Y", 0.7002, 0.1526, 0.2983], ["Zr", 0.667, 0.6203, 0.2238], ["Zr", 0.5203, 0.8994, 0.1407], ["O", 0.0836, 0.9498, 0.5967], ["O", 0.8154, 0.0541, 0.6068], ["Y", 0.6143, 0.908, 0.7251], ["O", 0.4992, 0.5349, 0.2652], ["O", 0.1036, 0.2483, 0.7492], ["O", 0.3829, 0.018, 0.1079], ["O", 0.3143, 0.1962, 0.5591], ["O", 0.3089, 0.861, 0.6128], ["Zr", 0.4813, 0.1447, 0.8422], ["Zr", 0.7356, 0.0495, 0.9718], ["O", 0.165, 0.6844, 0.5168], ["O", 0.5301, 0.9343, 0.5371], ["O", 0.4941, 0.2575, 0.9945], ["O", 0.1515, 0.3642, 0.4905], ["O", 0.776, 0.9337, 0.8352], ["O", 0.829, 0.4123, 0.9415], ["Y", 0.8799, 0.8817, 0.529], ["Zr", 0.9829, 0.1222, 0.6635], ["Zr", 0.2448, 0.349, 0.649], ["O", 0.2753, 0.0281, 0.403], ["O", 0.9026, 0.9758, 0.0407], ["O", 0.3772, 0.4616, 0.6058], ["O", 0.262, 0.7957, 0.3043], ["O", 0.8704, 0.267, 0.7078], ["O", 0.0552, 0.0189, 0.8101], ["O", 0.3182, 0.5294, 0.0823], ["O", 0.5671, 0.2281, 0.4648], ["O", 0.3219, 0.2716, 0.2986], ["O", 0.9345, 0.7598, 0.6796], ["Zr", 0.4926, 0.667, 0.9447], ["Y", 0.0662, 0.6471, 0.3311], ["Y", 0.9625, 0.3652, 0.4127], ["Zr", 0.1946, 0.868, 0.4656], ["O", 0.345, 0.2888, 0.8119], ["O", 0.6177, 0.7312, 0.066], ["O", 0.5558, 0.1221, 0.6778], ["O", 0.5099, 0.0601, 0.3005], ["O", 0.7867, 0.1992, 0.0957], ["O", 0.8854, 0.0727, 0.2783], ["Y", 0.7714, 0.5807, 0.5983], ["Y", 0.3492, 0.6557, 0.6606], ["O", 0.52, 0.776, 0.2767], ["Y", 0.1776, 0.4038, 0.1789], ["O", 0.1386, 0.48, 0.7371], ["Zr", 0.7104, 0.2411, 0.6045], ["Zr", 0.1892, 0.1935, 0.4096], ["O", 0.6813, 0.9794, 0.1406], ["O", 0.5571, 0.9916, 0.9226], ["O", 0.3409, 0.577, 0.862], ["O", 0.657, 0.4175, 0.6068]]}, "structure_after_r2scan": {"lattice_angstrom": [[11.092, 0.039, -0.195], [0.039, 11.053, 0.217], [-0.195, 0.217, 10.889]], "sites_fractional": [["Y", 0.9096, 0.5417, 0.0734], ["Y", 0.1771, 0.1553, 0.9243], ["Y", 0.9495, 0.8578, 0.8818], ["Zr", 0.9747, 0.1439, 0.1363], ["Zr", 0.3555, 0.6453, 0.2307], ["O", 0.1564, 0.6907, 0.1386], ["O", 0.3173, 0.0355, 0.8274], ["Y", 0.8608, 0.88, 0.2259], ["O", 0.0229, 0.1782, 0.4943], ["O", 0.0162, 0.8373, 0.3735], ["O", 0.5876, 0.2725, 0.1967], ["O", 0.7089, 0.7753, 0.6018], ["O", 0.065, 0.2521, 0.2615], ["Y", 0.5099, 0.4602, 0.4603], ["O", 0.279, 0.2788, 0.0573], ["O", 0.9051, 0.5299, 0.7396], ["O", 0.252, 0.5365, 0.3207], ["O", 0.547, 0.4763, 0.9588], ["Zr", 0.3768, 0.3994, 0.951], ["O", 0.7841, 0.271, 0.4406], ["Zr", 0.9771, 0.3798, 0.8319], ["O", 0.1603, 0.8495, 0.9398], ["Y", 0.2247, 0.8913, 0.1248], ["O", 0.8404, 0.6873, 0.195], ["Zr", 0.0457, 0.6262, 0.6577], ["O", 0.687, 0.6133, 0.4065], ["Zr", 0.2, 0.9106, 0.757], ["Zr", 0.428, 0.1879, 0.1808], ["O", 0.7332, 0.4687, 0.1502], ["O", 0.6695, 0.1987, 0.8724], ["O", 0.7414, 0.8855, 0.379], ["O", 0.0892, 0.4713, 0.9878], ["O", 0.5061, 0.7384, 0.7799], ["O", 0.473, 0.6609, 0.5002], ["O", 0.9868, 0.6781, 0.9464], ["Zr", 0.6774, 0.3368, 0.0264], ["Zr", 0.4489, 0.0966, 0.4924], ["O", 0.1307, 0.0595, 0.1046], ["O", 0.3823, 0.7632, 0.0504], ["O", 0.1794, 0.7179, 0.7665], ["Zr", 0.5918, 0.7898, 0.4444], ["O", 0.0062, 0.4825, 0.2471], ["O", 0.9497, 0.5615, 0.4963], ["O", 0.0048, 0.2378, 0.9717], ["Zr", 0.1698, 0.6431, 0.9587], ["Y", 0.7067, 0.1413, 0.2998], ["Zr", 0.6678, 0.617, 0.2199], ["Zr", 0.5253, 0.8895, 0.1057], ["O", 0.0858, 0.96, 0.5908], ["O", 0.8134, 0.0626, 0.6069], ["Y", 0.6121, 0.9014, 0.7222], ["O", 0.5022, 0.5348, 0.2611], ["O", 0.1031, 0.2493, 0.7489], ["O", 0.39, 0.0139, 0.1102], ["O", 0.3047, 0.193, 0.5648], ["O", 0.3064, 0.8629, 0.6172], ["Zr", 0.4752, 0.1404, 0.8403], ["Zr", 0.7355, 0.0497, 0.9707], ["O", 0.1692, 0.6842, 0.524], ["O", 0.5255, 0.9312, 0.5329], ["O", 0.4925, 0.2455, 0.9953], ["O", 0.1486, 0.3662, 0.4803], ["O", 0.7725, 0.9361, 0.8369], ["O", 0.8276, 0.4081, 0.9434], ["Y", 0.8811, 0.8926, 0.5288], ["Zr", 0.9816, 0.1302, 0.6621], ["Zr", 0.2398, 0.3512, 0.6448], ["O", 0.2716, 0.03, 0.4011], ["O", 0.9029, 0.9772, 0.0438], ["O", 0.3722, 0.462, 0.6021], ["O", 0.2696, 0.7955, 0.312], ["O", 0.8724, 0.2779, 0.7009], ["O", 0.053, 0.0203, 0.8087], ["O", 0.3192, 0.5266, 0.0794], ["O", 0.5523, 0.246, 0.4802], ["O", 0.3195, 0.2675, 0.3004], ["O", 0.9438, 0.7746, 0.685], ["Zr", 0.4881, 0.6543, 0.9383], ["Y", 0.0785, 0.6427, 0.3394], ["Y", 0.9558, 0.3669, 0.4114], ["Zr", 0.1938, 0.8716, 0.4645], ["O", 0.3436, 0.2849, 0.8096], ["O", 0.6194, 0.723, 0.0504], ["O", 0.5501, 0.1112, 0.6781], ["O", 0.511, 0.0758, 0.318], ["O", 0.7867, 0.1939, 0.0973], ["O", 0.8931, 0.0666, 0.2838], ["Y", 0.7709, 0.582, 0.5974], ["Y", 0.3482, 0.6557, 0.6531], ["O", 0.5285, 0.7773, 0.2611], ["Y", 0.183, 0.4044, 0.1832], ["O", 0.1336, 0.4762, 0.7329], ["Zr", 0.705, 0.2435, 0.6047], ["Zr", 0.1844, 0.1927, 0.4097], ["O", 0.68, 0.9765, 0.1398], ["O", 0.5565, 0.9812, 0.9227], ["O", 0.3406, 0.5664, 0.8549], ["O", 0.6582, 0.4222, 0.608]]}, "run_times": ["r²SCAN and HSE06 on the channel's crystal in our DFT code (8 atoms): 8 s on 16 vCPUs (Intel Xeon).", "melt, quench and vibrations of the glass with PET-MAD, 6 runs (98 atoms): 1,517 to 1,562 s each on 4 vCPUs (AMD EPYC).", "r²SCAN relaxation of the glass in our DFT code, 6 runs (98 atoms): 111 to 409 s each on 16 vCPUs (AMD EPYC).", "levels of the glass in our DFT code, once with HSE06 and twice with dielectric-dependent PBE0, 6 runs (98 atoms): 197 to 481 s each on 16 vCPUs (AMD EPYC, Intel Xeon).", "melt and quench of the insulator on the channel with PET-MAD, 10 runs (278 atoms): 1,093 to 1,462 s each on 16 vCPUs (AMD EPYC).", "r²SCAN relaxation of the stack in our DFT code, 10 runs (374 atoms): 188 to 637 s each on 16 vCPUs (AMD EPYC, Intel Xeon)."]}